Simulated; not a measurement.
{"formula": "Ca2Ag5Al5", "space_group": "Pmmm", "property": "optical response and colour of a metal", "method": {"name": "r²SCAN", "program": "dft", "known_error": "In our tests on 21 metals, its reflectance near 633 nm missed the measured one by 4 percentage points in the median, but by 19 to 28 in copper, TiN and AuAl₂, and in an earlier test by 38 in VN."}, "notes": ["The spectrum is that of independent particles, without local fields or spin–orbit coupling. The free electrons' damping isn't calculated, but taken as 0.1 eV. The transitions between bands are smeared by 0.1 eV, and their lifetimes, which would smooth peaks and dips, are left out.", "A reflectance is a flat surface's at normal incidence, and the colour is that of its mirror reflection in daylight. They and ε are means over polarisations. The film is free-standing and has that mean ε, and the sunlight is AM1.5G. The sphere is far smaller than the wavelength, and a value for a range is a mean over photon energy. The dip is the lowest clear local minimum from 390 to 750 nm, and its place is only rough.", "r²SCAN puts the filled d bands of Ag too high, so any transitions from them begin too low, in a true metal by some tenths of an eV.", "The lowest plasmon is taken as the first energy at which ε₁ rises through zero with an ε₂ under 2, or under 5 if that zero is sharp. The strongest peak of energy loss can lie far higher. Over 8 eV ε₁ often grazes zero, so the plasmon can be many eV wide, and another zero could have counted. Its energy hasn't been tested against measurement."], "caution": "The crystal's structure or ground state is in some doubt; see the notes after the results.", "values": {"unscreened_plasma_energy_of_free_electrons_eV": 4.85, "least_unscreened_plasma_energy_over_polarisations_eV": 4.47, "polarisation_of_plasmon_and_onset": "along a", "lowest_plasmon_eV": 11.63, "interband_onset_eV": null, "reflectance_percent": {"450 nm": 58, "550 nm": 56, "633 nm": 54, "650 nm": 53}, "permittivity_at_633_nm": {"ε1": -1.1, "ε2": 19}, "dip_in_reflectance": {"wavelength_nm": 670, "reflectance_percent": 52}, "interband_ε2": {"0.5 eV": 90, "0.75 eV": 44, "1 eV": 22, "1.25 eV": 14, "1.5 eV": 15, "2 eV": 19, "3 eV": 12, "5 eV": 4.8}, "plasmonic_quality_−ε1/ε2_at_633_nm": 0.06, "colour_CIELAB": {"L*": 80, "a*": -1, "b*": -1, "C*": 2}, "sunlight_absorbed_by_an_opaque_piece_percent": 36, "daylight_through_a_10_nm_film_percent": 24, "width_of_hyperbolic_range_eV": 0.0, "absorption_of_a_small_sphere_in_water_um2_per_um3": {"400 to 700 nm": 17, "700 to 1350 nm": 6.9}, "mean_interband_ε2_from_800_to_2500_nm": 31}, "structure": {"cell": {"a": 4.427, "b": 5.445, "c": 9.637}, "sites": [["Ca", "1a", 0, 0, 0], ["Ca", "1g", 0, 0.5, 0.5], ["Ag", "1d", 0.5, 0, 0.5], ["Ag", "2q", 0, 0, 0.3196], ["Ag", "2r", 0, 0.5, 0.166], ["Al", "1f", 0.5, 0.5, 0], ["Al", "4v", 0.5, 0.252, 0.253]], "relaxed_in": "r²SCAN", "starting_structure": "a calculated one from the Open Quantum Materials Database"}, "ground_state": {"method": "r²SCAN", "program": "dft", "energy_above_hull_meV_per_atom": 1, "magnetic_order": "none"}, "notes_on_the_results": {"notes": ["The free electrons' plasma energy is 4.85 eV (5.5 along a, 4.5 along b and 4.5 along c). The plasmon is given for light polarised along a, where the crystal conducts best. That polarisation's ε₁ first rises through zero at 1.57 eV, but with an ε₂ of 14 that is too damped to count as a plasmon. The lowest zero that is sharp, or has little loss, is the plasmon at 11.63 eV.", "Up to 8 eV, the mean ε₂ of the transitions between bands has a local peak of 19 at 2.0 eV. For light polarised along a, the ε₂ of the transitions between bands is already over 1 at 0.3 eV, the lowest energy that is looked at, so no onset is given. A clear window, in which it stays under 1 just above the plasmon, is looked for only where the plasmon lies under 5 eV.", "At 633 nm, by axis, ε is 2.1 + 19i along a, −2.3 + 18i along b and −3.1 + 19i along c. Depending on the polarisation, it reflects 51% along a, 54% along b and 56% along c, a contrast of 5 points.", "The absorption of a small sphere of it in water has no strong, clear peak between 0.5 and 5 eV, but rises to 109 μm² per μm³ by 5 eV. The sphere's plasmon needs ε₁ near −3.5 and a small ε₂.", "From 1.58 eV to 2.17 eV, ε₁ is negative for one polarisation and positive for another. But to count as hyperbolic it has to be larger in size than ε₂ in both, and no such range is 0.05 eV wide. Within that stretch it comes nearest at 1.88 eV, where ε is 2.3 + 18i along a, −1.6 + 17i along b and −2.7 + 18i along c.", "The remaining notes are on the crystal's structure and ground state.", "Learned potentials relaxed some other structures of this formula and put them higher, and DFT didn't calculate them, so one may still be lower."]}, "run_times": {"this_property": ["r²SCAN single point with independent-particle optics (12 atoms, 252 k-points, 126-point k-mesh for the optics, 145 bands, k·p interpolation between the k-points): 1.9 min on 4 vCPUs (AMD EPYC)."]}}